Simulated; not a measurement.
{"formula": "YInTe2", "space_group": "C2/m", "property": "band gap under pressure", "method": {"name": "r²SCAN+rVV10, from cells of slightly less and more volume with the shape and atoms relaxed, at 0 K", "program": "dft", "known_error": "In our tests of r²SCAN on nine mostly stiff crystals without moments, the gap's dE/d ln V was on average 1.0 eV from the measured one and its dE/dP 7 meV per GPa, though a soft crystal's error per GPa can be many times that."}, "notes": ["The slopes leave out spin–orbit coupling, which can change them.", "The remaining notes are on the crystal's structure and ground state.", "Without spin–orbit coupling, a narrow gap in r²SCAN+rVV10 of a compound of Sb, Te, Hg or Tl can be too wide as well as too narrow.", "With spin–orbit coupling a gap in r²SCAN+rVV10 is usually too narrow, so it needn't be nearer the real one than the gap without."], "values": {"gap_slope_with_pressure_meV_per_GPa": -182, "gap_slope_with_log_volume_eV": 4.96, "least_direct_gap_slope_with_log_volume_eV": 4.96, "hydrostatic_bulk_modulus_GPa": 27.2}, "structure": {"cell": {"a": 16.956, "b": 4.356, "c": 7.592, "beta": 100.57}, "sites": [["Y", "4i", 0.2483, 0, 0.2505], ["In", "4i", 0.4803, 0, 0.6982], ["Te", "4i", 0.143, 0, 0.5398], ["Te", "4i", 0.3559, 0, 0.9612]], "relaxed_in": "r²SCAN+rVV10", "starting_structure": "a calculated one from the Alexandria database"}, "ground_state": {"method": "r²SCAN+rVV10", "program": "dft", "energy_above_hull_meV_per_atom": 50, "band_gap_eV": 0.8, "band_gap_with_spin_orbit_eV": 0.69, "magnetic_order": "none"}, "notes_on_the_results": {"notes": ["With 2% less and more volume (steps of 0.02 in ln V), and the shape and atoms relaxed, the pressure changes by +0.59 and −0.50 GPa, which is a bulk modulus of 27.2 GPa. Each 1% of volume changes a by 0.48%, b by 0.34% and c by 0.20%, and the angles too.", "The r²SCAN+rVV10 gap changes by −101 meV when squeezed and by +98 meV when stretched, so dE/d ln V is 4.96 eV and dE/dP is −182.5 meV per GPa.", "The gap stays direct, so the least direct gap has nearly the same slope.", "The remaining notes are on the crystal's structure and ground state.", "Another structure of this formula, one built by analogy with a form of TlYTe₂, in space group R-3m, lies 31 meV per atom below the crystal."]}, "run_times": {"this_property": ["r²SCAN+rVV10 relaxation in a fixed cell, 9 runs (8 atoms, 162 k-points): from 7 s (1 step) to 24 s (6 steps) on 16 vCPUs (AMD EPYC), summing to 2.3 min.", "r²SCAN+rVV10 single point with band energies, 2 runs (8 atoms, 96 k-points, bands at 46 k-points): 7 to 8 s each on 16 vCPUs (AMD EPYC).", "r²SCAN+rVV10 single point with band energies (8 atoms, 36 k-points, bands at 46 k-points): 13 s on 4 vCPUs (AMD EPYC).", "Together these used 42 vCPU-minutes."]}}